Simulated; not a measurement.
{"formula": "Cs2BaAs2O6", "space_group": "C2/m", "property": "refractive index and optical absorption", "method": {"name": "r²SCAN by independent particles, moved to HSE06's gap, without excitons, local fields, phonons or spin–orbit coupling", "program": "dft", "known_error": "In our tests on 54 crystals with direct gaps over 1.2 eV, it missed the refractive index measured below the gap by 3% on average, while Abbe numbers were about a quarter too high, and absorption near the edge was often only half the measured."}, "notes": ["Coordinates of k are in the reciprocal axes of the conventional cell.", "The remaining notes are on the crystal's structure and ground state.", "The gap in r²SCAN is typically 20 to 30% too narrow, by our tests."], "structure": {"cell": {"a": 11.315, "b": 6.464, "c": 7.577, "beta": 123}, "sites": [["Cs", "4i", 0.2175, 0, 0.6978], ["Ba", "2a", 0, 0, 0], ["As", "4i", 0.4539, 0, 0.3119], ["O", "4i", 0.2765, 0, 0.1809], ["O", "8j", 0.0161, 0.2835, 0.2646]], "relaxed_in": "r²SCAN", "starting_structure": "a calculated one from the Alexandria database"}, "values": {"refractive_index_at_long_wavelengths": 1.75, "electronic_permittivity": 3.05, "refractive_index_at_589_nm": 1.77, "refractive_index_at_589_nm_by_polarisation": {"along b": 1.76, "at 11° from a": 1.76, "at 22° from c": 1.8}, "birefringence_at_long_wavelengths": 0.03, "birefringence_at_589_nm": 0.044, "abbe_number": 37, "onset_of_direct_absorption_at_1_per_μm_eV": 5.26, "onset_above_band_gap_eV": 0.01, "onset_of_direct_absorption_at_10_per_μm_eV": 5.39, "direct_absorption_at_589_nm_per_μm": 0, "efficiency_of_an_ideal_solar_cell_0.5_μm_thick_by_direct_absorption_percent": 0.0}, "ground_state": {"method": "r²SCAN", "program": "dft", "energy_above_hull_meV_per_atom": 41, "magnetic_order": "none"}, "notes_on_the_results": {"notes": ["Every transition is moved up by 0.96 eV, which makes the least direct gap 5.25 eV, as in HSE06. That is also its band gap, to within 0.02 eV.", "The transition across r²SCAN's least direct gap, at the zone-boundary point k = (1, 0, −0.5), is allowed: its Kane energy 2|p|²/m is 2.73 eV, as a mean over polarisations.", "Some polarisation reaches 1 per μm at 5.25 eV, and at 5.56 eV all of them do, a spread of 0.31 eV. The first polarisation lies nearly perpendicular to the ab plane and the last at 12° from a, 87° apart.", "Up to 12 eV, the mean ε₂, smoothed by 0.1 eV, has peaks of 3.0 at 5.7 eV, 2.7 at 7.4 eV, 3.1 at 8.5 eV and 3.4 at 9.4 eV.", "The onsets share the error of HSE06's gap. In our tests on crystals other than halides to which it gave 4 to 6 eV, HSE06 missed 14 measured band gaps by 0.4 eV on average, nearly always too narrow, and 28 edges of absorption by as much, either way."]}, "run_times": {"this_property": ["HSE06 single point with band energies (11 atoms, 3×3×3 k-mesh, bands at 7 k-points): 9 s on 16 vCPUs (AMD EPYC).", "r²SCAN single point with independent-particle optics (11 atoms, 72 k-points, 36-point k-mesh for the optics, 97 bands, k·p interpolation between the k-points): 70 s on 4 vCPUs (Intel Xeon).", "r²SCAN single point with independent-particle optics (11 atoms, 72 k-points, 1 k-point for the optics, 29 empty bands): 29 s on 4 vCPUs (Intel Xeon).", "Together these used 9.0 vCPU-minutes."]}}